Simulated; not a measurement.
{"formula": "Sc2Co3Ga", "space_group": "P6_3/mmc", "property": "relaxed structure and formation energy", "method": {"name": "r²SCAN", "program": "dft", "known_error": "On magnetic metals in our tests, it missed measured formation enthalpies by 0.08 eV per atom and volumes by 2% on average. Its competing phases and elements may have used any of our builds. Put on one zero, their energies agreed within 0.13 meV per atom in nine of ten, but about one magnetic run in fifty ended in another state."}, "notes": ["A learned potential took the relaxation's first steps, and DFT finished it. No distortion of lower symmetry was looked for, except any that an order of spins or orbitals brings, so the crystal may be unstable against one.", "The hull is built from a list of measured and predicted phases of these elements, in the same method. Most of those were relaxed by a learned potential and then loosely by DFT, which in a few left the potential's cell as it was.", "In our tests the cohesive energies of 22 transition metals missed by 0.4 eV per atom on average, and a compound carries its elements' errors in proportion.", "The states at the Fermi level are averaged over about 0.1 eV.", "The formation energy is relative to hcp Sc (ferromagnetic in r²SCAN, unlike the real metal; the moments lower that metal by about 40 meV per Sc atom), ferromagnetic fcc Co (lower in r²SCAN than its usual form) and α-Ga.", "Our list of phases has no other structure of this formula, so none was compared.", "r²SCAN puts the magnetic metals Cr, Fe and Co too low in energy beside many of their compounds, so one that has been made can seem unstable, most of all where that element is among its competing phases. In our tests, the formation energies of CoSb, Co₂P, Zr₂Co, HfCo₂, FeGe, FeSi and Cr₃Si lay about 0.1 to 0.2 eV per atom above measured ones, but those of Pt's alloys with Cr or Fe (CrPt₃, FePt, FePt₃ and Fe₃Pt) lay about as far below.", "r²SCAN can give a metal moments that are too large, or that the real one lacks, and can choose the wrong order."], "structure": {"cell": {"a": 4.941, "c": 8.243}, "sites": [["Sc", "4f", "1/3", "2/3", 0.0693], ["Co", "6h", 0.8271, 0.6542, 0.25], ["Ga", "2a", 0, 0, 0]], "relaxed_in": "r²SCAN", "before_relaxation": {"source": "a calculated one from the Open Quantum Materials Database", "space_group": "P6_3/mmc", "cell": {"a": 5.025, "c": 7.78}, "sites": [["Sc", "4f", "1/3", "2/3", 0.0645], ["Co", "6h", 0.8253, 0.6506, 0.25], ["Ga", "2a", 0, 0, 0]]}}, "values": {"formation_energy_eV_per_atom": -0.416, "energy_above_hull_meV_per_atom": 0, "cohesive_energy_eV_per_atom": 4.59, "band_gap_eV": 0.0, "states_at_fermi_level_per_eV_per_atom": 0.66, "unenhanced_sommerfeld_coefficient_mJ_per_K2_per_mol_of_atoms": 1.55, "density_g_per_cm3": 6.41, "volume_Å3_per_atom": 14.52, "magnetic_order": "ferromagnetic", "kind_of_order_is_decided_in_this_method": true, "net_moment_μB_per_formula_unit": 3.74, "dimensions_of_bonding": 3, "is_polar": false, "nearest_neighbours_Å": {"Co–Co": 2.38, "Co–Ga": 2.54, "Sc–Co": 2.89}, "neighbours": {"Sc": "9 Co (6 at 2.89 and 3 at 2.97 Å), 3 Ga at 2.91 Å and 4 Sc (1 at 2.98 and 3 at 3.07 Å)", "Co": "4 Co (2 at 2.38 and 2 at 2.56 Å), 2 Ga at 2.54 Å and 6 Sc (4 at 2.89 and 2 at 2.97 Å) [icosahedron]", "Ga": "6 Co at 2.54 Å and 6 Sc at 2.91 Å [icosahedron]"}, "lowest_mixture_of_other_formulas": [{"formula": "ScCo2", "space_group": "Fd-3m", "share_of_atoms": 0.7, "formation_energy_eV_per_atom": -0.275, "structure_is_from": "the Materials Project"}, {"formula": "Sc3CoGa5", "space_group": "P-62m", "share_of_atoms": 0.3, "formation_energy_eV_per_atom": -0.651, "structure_is_by_analogy": true}], "energy_above_that_mixture_meV_per_atom": -28}, "notes_on_the_results": {"notes": ["The relaxed crystal is itself among the listed phases, one from OQMD."]}, "run_times": {"relaxation_and_ground_state": ["The learned potential PET-OMat, first guess at the structure, which DFT may not use (12 atoms): 13 s on 4 vCPUs (AMD EPYC).", "r²SCAN single point, 6 runs (12 atoms): from 10 s (75 k-points, spin-polarised) to 22 s (245 k-points, spin-polarised, light settings) on 4 vCPUs, summing to 89 s.", "r²SCAN single point, 10 runs (spin-polarised): from 7 s (24 atoms, 147 k-points, light settings) to 33 s (24 atoms, 120 k-points, light settings) on 16 vCPUs, summing to 3.2 min.", "r²SCAN relaxation, 5 runs (spin-polarised): from 11 s (12 atoms, 320 k-points, 2 steps) to 49 s (12 atoms, 320 k-points, 6 steps) on 16 vCPUs, summing to 1.9 min.", "r²SCAN single point with band energies (12 atoms, 600 k-points, bands at 125 k-points, spin-polarised): 22 s on 16 vCPUs (AMD EPYC).", "Together these used 95 vCPU-minutes."]}}